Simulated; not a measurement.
{"formula": "WOI2Br2", "space_group": "C2/m", "property": "relaxed structure and formation energy", "method": {"name": "r²SCAN+rVV10", "program": "dft", "known_error": "On crystals of molecules or chains in our tests, it missed measured formation enthalpies by 0.07 eV per atom and volumes by 3% on average. Its competing phases and elements may have used any of our builds. Put on one zero, their energies agreed within 0.13 meV per atom in nine of ten, but about one magnetic run in fifty ended in another state."}, "notes": ["The values with spin–orbit coupling rest on a further run, with no atom moved. All the others leave it out.", "The hull is built from a list of measured and predicted phases of these elements, in the same method. Most of those were relaxed by a learned potential and then loosely by DFT, which in a few left the potential's cell as it was.", "In our tests the cohesive energies of 22 transition metals missed by 0.4 eV per atom on average, and a compound carries its elements' errors in proportion.", "The formation energy is relative to bcc W, O₂ molecules, solid I₂ and solid Br₂.", "Our list of phases has no other structure of this formula, so none was compared."], "caution": "Some of these results are doubtful; see the notes after them.", "values": {"formation_energy_eV_per_atom": -0.822, "energy_above_hull_meV_per_atom": 1, "cohesive_energy_eV_per_atom": 3.67, "band_gap_eV": 0.0, "states_at_fermi_level_per_eV_per_atom": 0.05, "unenhanced_sommerfeld_coefficient_mJ_per_K2_per_mol_of_atoms": 0.11, "density_g_per_cm3": 6.0, "volume_Å3_per_atom": 28.29, "magnetic_order": "none", "formation_energy_with_spin_orbit_eV_per_atom": -0.814, "band_gap_with_spin_orbit_eV": 0.0, "states_at_fermi_level_with_spin_orbit_per_eV_per_atom": 0.09, "dimensions_of_bonding": 1, "is_polar": false, "nearest_neighbours_Å": {"W–O": 1.89, "W–Br": 2.46, "W–I": 2.7}, "neighbours": {"W": "2 O at 1.89 Å (180° apart), 2 Br at 2.46 Å and 2 I at 2.70 Å [WO₂Br₂I₂ octahedron]", "O": "2 W at 1.89 Å (180° apart)", "I": "1 W at 2.70 Å", "Br": "1 W at 2.46 Å"}, "shortest_distances_of_other_pairs_Å": {"W–W": 3.77}, "lowest_mixture_of_other_formulas": [{"formula": "WOBr3", "space_group": "P4_2/mnm", "share_of_atoms": 0.556, "formation_energy_eV_per_atom": -1.092, "structure_is_from": "our own calculations"}, {"formula": "WOI4", "space_group": "I4/m", "share_of_atoms": 0.333, "formation_energy_eV_per_atom": -0.646, "structure_is_from": "our own calculations"}, {"formula": "I2", "share_of_atoms": 0.111}], "energy_above_that_mixture_meV_per_atom": 1}, "structure": {"cell": {"a": 13.216, "b": 3.774, "c": 9.172, "beta": 132.08}, "sites": [["W", "2a", 0, 0, 0], ["O", "2b", 0, 0.5, 0], ["I", "4i", 0.0702, 0, 0.3519], ["Br", "4i", 0.2432, 0, 0.167]], "relaxed_in": "r²SCAN+rVV10", "before_relaxation": {"source": "a calculated one, made by putting other elements into a structure from the Materials Project or the Crystallography Open Database and relaxing it with the learned potential PET-OMat", "space_group": "C2/m", "cell": {"a": 14.909, "b": 3.848, "c": 10.454, "beta": 133.29}, "sites": [["W", "2a", 0, 0, 0], ["O", "2b", 0, 0.5, 0], ["I", "4i", 0.058, 0, 0.3115], ["Br", "4i", 0.224, 0, 0.1639]]}}, "notes_on_the_results": {"notes": ["DFT reaches this structure both by itself and after a learned potential has taken the relaxation's first steps. No distortion of lower symmetry was looked for, except any that an order of spins or orbitals brings, so the crystal may be unstable against one.", "The states at the Fermi level are averaged over about 0.1 eV. Its bands overlap so little that this average may be what gives it most of them, so they and the Sommerfeld coefficient are only rough.", "Through its 2 O, 2 I and 2 Br, W shares corners with 2 W (W–O–W 180°).", "The strongest bonds, judged by their lengths, form chains, and the shortest contact between those is Br–Br at 3.70 Å.", "No lower state came from starting with parallel or opposed spins.", "Any gap is under 0.05 eV, as the valence and conduction bands touch or nearly do.", "With spin–orbit coupling it has no gap, as the valence and conduction bands overlap by at least 0.03 eV. Without it there is none, as they touch.", "Its bands, in r²SCAN+rVV10, touch or overlap only slightly, and that functional can close a real gap."]}, "run_times": {"relaxation_and_ground_state": ["r²SCAN+rVV10 single point, 7 runs (6 atoms): from 7 s (144 k-points, light settings) to 19 s (120 k-points, spin-polarised, light settings) on 4 vCPUs (Intel Xeon), summing to 1.7 min.", "r²SCAN+rVV10 single point, 4 runs (12 atoms, spin-polarised, light settings): from 5 s (72 k-points) to 11 s (80 k-points) on 16 vCPUs, summing to 29 s.", "r²SCAN+rVV10 relaxation, 3 runs (6 atoms): from 9 s (540 k-points, 5 steps) to 19 s (240 k-points, 8 steps) on 16 vCPUs, summing to 42 s.", "r²SCAN+rVV10 relaxation (6 atoms, 81 k-points, 4 steps): 17 s on 4 vCPUs (Intel Xeon).", "r²SCAN+rVV10 single point with band energies, 2 runs (6 atoms, 288 k-points): 7 s (bands at 369 k-points) and 13 s (bands at 1,252 k-points) on 16 vCPUs (AMD EPYC).", "r²SCAN+rVV10 single point with band energies, 2 runs (6 atoms, 288 k-points): 20 s (bands at 20 k-points) and 24 s (bands at 10 k-points) on 4 vCPUs (Intel Xeon).", "r²SCAN+rVV10 single point with density of states (6 atoms, 135 k-points, 1,080-point k-mesh for the density of states): 11 s on 16 vCPUs (AMD EPYC).", "r²SCAN+rVV10+SOC single point with density of states (6 atoms, 135 k-points, 1,080-point k-mesh for the density of states): 48 s on 16 vCPUs (AMD EPYC).", "r²SCAN+rVV10+SOC single point with band energies (6 atoms, 135 k-points, bands at 11 k-points): 13 s on 16 vCPUs (Intel Xeon).", "Together these used 54 vCPU-minutes."]}}